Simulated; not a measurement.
{"formula": "NbPd12Sn3", "space_group": "P4/mmm", "property": "Bader charges", "method": {"name": "r²SCAN, with Bader's analysis of the density", "program": "our DFT code", "known_error": "In our tests on over 100 crystals, our DFT code's and VASP's mean charges of an element differed by 0.01 e in the median, and by about 0.3 e at most, in perchlorates, where our DFT code's match a calculation with all the electrons."}, "notes": ["Sites are numbered by element in the order of the structure's list, and are given only where an element's atoms differ by 0.05 e or more.", "A Bader charge is not an oxidation state: in a salt it's usually smaller, and in an alloy it also counts how the atoms share the space.", "Our own script averages the atoms' charges, and gives any maximum of the density on a bond between two like atoms of a non-metal or metalloid to those atoms.", "Electrons between the atoms, as in an electride, count as an atom's unless the density has a maximum there.", "The values leave out spin–orbit coupling."], "structure": {"cell": {"a": 3.982, "c": 15.977}, "sites": [["Nb", "1a", 0, 0, 0], ["Pd", "1c", 0.5, 0.5, 0], ["Pd", "1d", 0.5, 0.5, 0.5], ["Pd", "2h", 0.5, 0.5, 0.2456], ["Pd", "4i", 0, 0.5, 0.1186], ["Pd", "4i", 0, 0.5, 0.3738], ["Sn", "1b", 0, 0, 0.5], ["Sn", "2g", 0, 0, 0.2519]], "relaxed_in": "r²SCAN", "starting_structure": "a calculated one from the Alexandria database"}, "values": {"mean_charges_e": {"Nb": 1.55, "Pd": -0.34, "Sn": 0.83}, "charges_of_unlike_sites_e": {"Pd1": -0.43, "Pd2": -0.3, "Pd3": -0.31, "Pd4": -0.37, "Pd5": -0.3}, "mean_basin_volumes_Å3": {"Nb": 12.7, "Pd": 16.1, "Sn": 15.7}}, "ground_state": {"method": "r²SCAN", "program": "our DFT code", "energy_above_hull_meV_per_atom": 1, "magnetic_order": "none"}, "run_times": {"this_property": ["Our DFT code, r²SCAN single point with Bader charges (16 atoms, 864 k-points): 39 s on 16 vCPUs (Intel Xeon)."]}}